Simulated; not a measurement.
{"formula": "BaSn3Ge", "space_group": "Cm", "property": "Bader charges", "method": {"name": "r²SCAN, with Bader's analysis of the density", "program": "our DFT code", "known_error": "In our tests on over 100 crystals, our DFT code's and VASP's mean charges of an element differed by 0.01 e in the median, and by about 0.3 e at most, in perchlorates, where our DFT code's match a calculation with all the electrons."}, "notes": ["A Bader charge is not an oxidation state: in a salt it's usually smaller, and in an alloy it also counts how the atoms share the space.", "Our own script averages the atoms' charges, and gives any maximum of the density on a bond between two like atoms of a non-metal or metalloid to those atoms.", "Electrons between the atoms, as in an electride, count as an atom's unless the density has a maximum there.", "The values leave out spin–orbit coupling.", "The remaining notes are on the crystal's structure and ground state.", "r²SCAN puts grey tin, the reference for Sn, about 0.1 eV per atom too far below white tin, the metal (against the real difference in Mehl et al., arXiv:2010.07168). So a metal's formation energy can be about 0.1 eV too high for each Sn atom, as our fit to measured intermetallics also finds, with a wide scatter. That changes its energy above the hull only where elemental Sn is a competing phase."], "values": {"mean_charges_e": {"Ba": 1.29, "Sn": -0.26, "Ge": -0.52}, "mean_basin_volumes_Å3": {"Ba": 29.9, "Sn": 32.1, "Ge": 26.7}}, "structure": {"cell": {"a": 11.619, "b": 5.184, "c": 5.374, "beta": 109}, "sites": [["Ba", "2a", 0, 0, 0], ["Sn", "2a", 0.2495, 0, 0.7369], ["Sn", "2a", 0.3945, 0, 0.374], ["Sn", "2a", 0.7487, 0, 0.2988], ["Ge", "2a", 0.6461, 0, 0.711]], "relaxed_in": "r²SCAN", "starting_structure": "a calculated one from the Alexandria database"}, "ground_state": {"method": "r²SCAN", "program": "our DFT code", "energy_above_hull_meV_per_atom": 121, "magnetic_order": "none"}, "notes_on_the_results": {"notes": ["The remaining notes are on the crystal's structure and ground state.", "The crystal's relaxation began in space group P1 with 5 atoms in the primitive cell, and ended within 0.03 Å of the higher symmetry of space group Cm."]}, "run_times": {"this_property": ["Our DFT code, r²SCAN single point with Bader charges (5 atoms, 630 k-points): 23 s on 16 vCPUs (AMD EPYC)."]}}